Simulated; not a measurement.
{"what": "Modifying a surface, as before an etch: added H, on bare Al(111)", "coverage": "24 H atoms in the cell, which is 29.0 per nm², or 2 for each (1×1) cell of the unreconstructed face", "series": "The coverage changes, through 1, 3, 4, 6, 9, 12, 18 and 24 in the cell.", "method": "Plane-wave PAW DFT in our DFT code, with a smooth cutoff centred on 570 eV, a shifted 4×4 mesh, a dipole correction, and Gaussian smearing of 0.2 eV, extrapolated to zero. Slabs and gases were relaxed in r²SCAN+rVV10. RPBE and rev-vdW-DF2 are single points on the r²SCAN+rVV10 structures and lattice, and of those only rev-vdW-DF2 has dispersion. The cell keeps the untreated lattice, so a modified layer can be strained. Energies have no zero-point, thermal or spin–orbit terms, and none is a barrier. Each slab's energy had a search for lower electronic states, spin-polarised ones included. Each gas is the lowest of a few shapes, in each functional's own lowest spin, which needn't be the measured ground state.", "starting_surface": "Al₆₀, over 82.7 Å². The slab was cut from the bulk crystal, with 5 atomic layers. The lowest 2 are held at the bulk's places.", "search": "Basin hopping with short anneals, on the learned potentials PET-MAD-XS and PET-MAD-S (1.6), which have no spin, tried 21,978 structures, with the added atoms on the surface, in its bonds and beneath it. From the lowest, 200 more were tried on another learned potential. The lowest structures with other added elements were also tried here, first on a learned potential. The surface's own atoms could move, but none was added or lost. A structure didn't count if a molecule had come off (but for a hydride that hydrogen bonds hold), if two like added atoms had bonded, if one lay among the held atoms, or if it stood over 6 Å above the starting top. DFT calculated 20 of them and relaxed 9, with PET-MAD-S choosing the optimiser's steps. DFT ranked them without spin, apart from the few that had a search for lower states. The lowest in this cell needn't be the real surface's form, nor one that it can reach.", "known_errors": "This kind's check against measurements passed for structures, and missed for energies and levels. In r²SCAN+rVV10, 25 bond lengths of adatoms on metals, Si and Ge were off by a mean 1.3% (0.03 Å), and the commonest site was right in all 30 layers, though for I on Ni(100) the lowest structure was a rebuilt one, and not the measured overlayer. It overbound H, O, Cl and I on metals by a mean 12% of the bond to the free atom (0.41 eV in 14 cases, against a mark of 8%), and by 28% in the four with a halogen. On those 14, rev-vdW-DF2 erred by 12% and RPBE by 5%. They take the lowest calculated coverage, which can be below the measured one. In r²SCAN+rVV10, eight changes of a work function, ionisation energy or electron affinity were off by a mean 38% (0.51 eV, against a mark of 25%), and 11 of 12 measured signs were right. The largest error was 87% (2.6 eV), for O on diamond, where the search found a rebuilt layer that the real surface needn't have. Against nine measured enthalpies of reactions among main-group gases, the bare electronic energies were off by a mean 2% (0.16 eV) in r²SCAN+rVV10, 8% in RPBE, 5% in rev-vdW-DF2 and 2% in HSE06. Against four of tungsten's fluorides, which also lack spin–orbit coupling, r²SCAN+rVV10 overbound by a mean 7% (0.9 eV). Removal energies haven't been checked against measurements, and aren't etch rates. They can jump by several eV between coverages, with how well the hole heals. Of about 1,600 whose remaining atoms another calculation also reached, a fifth were over 10% lower with the rest in its lowest known form. RPBE's removal energies can be far below the others'. In one test each on Si, TiN and HfO₂, relaxing the slabs in RPBE at its own volume raised them by 1, 5 and 19% (up to 0.65 eV), which closed under a fifth of that difference. A second search, twice as hard and from another seed, ended over 0.05 eV a cell above or below the first in 3 of 78 plain overlayers, and in 33 of 76 rebuilt layers. Those 33 differed by a median 3% of the mean reaction energy (0.04 eV), and four by over 10%. On the same structures and one k-point, VASP differed from our DFT code by a mean 0.7% in both 173 reaction energies (0.01 eV) and 100 removal energies (0.03 eV). Lower structures can still have been missed. A rebuilt layer's shift of levels depends on the structure that its search ended in, which all the methods share. In 76 such layers a second search moved it by a mean 22% (0.24 eV) in r²SCAN+rVV10, and by up to 2 eV, with a change of sign. It moved 78 plain overlayers' shifts by a mean 4%, and seven of those by 0.05 to 0.5 eV.", "lowest_structure_in_r²SCAN+rVV10": "Back bonds broken in the cell: 39. Added atoms that lie beneath a neighbour: 12. Atoms other than H, N, O, S and halogens that lie over 1.2 Å from the starting places that they best match: 8 Al (up to 2.6 Å; 4 lifted by over 1.5 Å, and at most 2.0). With so many moved, another matching of the atoms could give far fewer broken and new bonds. New bonds among the surface's own atoms: 4 Al–Al.", "reaction_energies_eV (negative is downhill)": [{"reaction": "1/2 H₂(g) → H(surface)", "mean_from_the_starting_surface": {"r²SCAN+rVV10": 0.04, "RPBE": 0.2, "rev-vdW-DF2": 0.05}, "methods_on_its_sign": "they agree", "mean_from_18_to_24_in_the_cell": {"r²SCAN+rVV10": 0.02, "RPBE": 0.24, "rev-vdW-DF2": 0.03}}, {"reaction": "H(g) → H(surface)", "mean_from_the_starting_surface": {"r²SCAN+rVV10": -2.29, "RPBE": -2.09, "rev-vdW-DF2": -2.38}, "methods_on_its_sign": "they agree"}], "taking_off_an_atom": {"about": "The energy to take one atom of the surface into the gas, alone or with ligands from within 5 Å. PET-MAD-S ranked up to 12 unlike atoms that have enough within that reach, mostly with only their own and the nearest others, and DFT relaxed what the easiest of those left behind. That had no further search, so each value is an upper bound on its reaction's energy in this cell. A lone atom was taken from a modified site. Bonds and moves are net changes, since a like atom can drop into the hole. Only these products were tried.", "from_this_surface": [{"leaves_as": "Al(g)", "its_unpaired_electrons_in_r²SCAN+rVV10": 1, "energy_eV": {"r²SCAN+rVV10": 3.72, "RPBE": 3.1, "rev-vdW-DF2": 3.18}, "methods_on_the_sign": "they agree", "bonds_cut": {"Al–Al": 5, "Al–H": 4}, "net_bonds_gained_by_the_rest": {"Al–H": 1, "Al–Al": -5}, "atoms_tried": 3, "largest_move_of_the_rest_Å": 1.7}, {"leaves_as": "AlH₃(g)", "its_unpaired_electrons_in_r²SCAN+rVV10": 0, "energy_eV": {"r²SCAN+rVV10": 2.31, "RPBE": 1.22, "rev-vdW-DF2": 1.97}, "methods_on_the_sign": "they agree", "bonds_cut": {"Al–Al": 1, "Al–H": 6}, "net_bonds_gained_by_the_rest": {"Al–H": 3, "Al–Al": -2}, "its_ligands": "It had 3 of its 3 ligands already.", "atoms_tried": 4, "largest_move_of_the_rest_Å": 1.52}], "from_the_starting_surface": [{"leaves_as": "Al(g)", "its_unpaired_electrons_in_r²SCAN+rVV10": 1, "energy_eV": {"r²SCAN+rVV10": 4.39, "RPBE": 3.73, "rev-vdW-DF2": 3.83}, "methods_on_the_sign": "they agree", "bonds_cut": {"Al–Al": 9}, "atoms_tried": 1, "largest_move_of_the_rest_Å": 0.04}]}, "the_modified_layer": {"about": "All in r²SCAN+rVV10, as means over each group. For the surface's own atoms, two numbers are the values before and after the modification. Bonds are judged by distance. A back bond joins two of the starting surface's atoms, other than H and terminal groups, and counts as broken once it's 25% longer or another atom has gone into it. ICOHP (more negative for a stronger covalent bond, and not a bond energy) and the bond order ICOBI come from our DFT code's own, still provisional projection, and compare only between bonds of the same elements. Bader's charges are left out where their basins are in doubt. Löwdin's depend on the projection, and show only trends.", "added_atoms": [{"atoms": "12 H, bonded to 2 Al, with at least one of those over 0.6 Å above it", "height_over_those_Å": -0.22, "Bader_charge_e": -0.82, "Löwdin_charge_e": -0.19, "H–Al": {"length_Å": 1.751, "range_Å": [1.71, 1.81], "ICOHP_eV": -3.15, "ICOBI": 0.39}}, {"atoms": "12 H, bonded to 2 Al", "height_over_those_Å": 0.9, "Bader_charge_e": -0.82, "Löwdin_charge_e": -0.19, "H–Al": {"length_Å": 1.768, "range_Å": [1.71, 1.85], "ICOHP_eV": -3.2, "ICOBI": 0.4}}], "lowest_and_highest_added_atom_over_the_starting_top_Å": [-0.44, 3.01], "mean_distance_to_the_nearest_like_added_atom_Å": {"H": 2.36}, "the_surface's_atoms": [{"atoms": "8 Al, bonded to 1 H of the added atoms", "rise_Å": 0.0, "change_of_Löwdin_charge_e": 0.09, "back_bonds_an_atom": {"before": 10.5, "kept": 8.5, "broken": 2.0}, "kept_back_bonds": {"to": "Al", "length_Å": [2.83, 2.854], "ICOHP_eV": [-1.82, -1.86], "ICOBI": [0.264, 0.278]}}, {"atoms": "4 lifted Al, bonded to 4 H of the added atoms", "rise_Å": 2.01, "Bader_charge_e": [0.01, null], "change_of_Löwdin_charge_e": 0.43, "back_bonds_an_atom": {"before": 9.0, "kept": 3.0, "broken": 6.0, "new": {"Al": 2.0}}, "kept_back_bonds": {"to": "Al", "length_Å": [2.82, 2.721], "ICOHP_eV": [-2.22, -1.95], "ICOBI": [0.341, 0.323]}}, {"atoms": "4 Al, bonded to 6 H of the added atoms", "rise_Å": 1.14, "Bader_charge_e": [0.01, 2.36], "change_of_Löwdin_charge_e": 0.63, "back_bonds_an_atom": {"before": 9.0, "kept": 2.5, "broken": 6.5}, "kept_back_bonds": {"to": "Al", "length_Å": [2.82, 2.974], "ICOHP_eV": [-2.22, -0.77], "ICOBI": [0.342, 0.163]}}], "broken_back_bonds_in_the_cell": 39}, "levels_eV": {"work_function_before_and_after": {"r²SCAN+rVV10": [4.19, 4.0], "RPBE": [4.02, 3.92], "rev-vdW-DF2": [4.24, 4.15]}, "its_change": {"r²SCAN+rVV10": -0.19, "RPBE": -0.1, "rev-vdW-DF2": -0.09}}, "other_structures": {"others_that_r²SCAN+rVV10_relaxed_to_within_0.01_to_0.2_eV_a_cell": 1}, "structure": {"about": "Relaxed in r²SCAN+rVV10, in Cartesian Å, and without its 36 deepest atoms.", "cell": [[9.77, 0.0, 0.0], [-4.885, 8.461, 0.0], [0.0, 0.0, 29.0]], "added": ["H -0.09 8.19 14.30", "H -2.52 7.29 14.30", "H 4.80 8.20 14.30", "H 2.36 7.29 14.30", "H 0.32 5.60 13.92", "H 2.77 1.43 13.92", "H 5.21 5.60 13.92", "H 7.65 1.43 13.91", "H 4.45 3.38 13.09", "H 2.01 3.65 13.08", "H 6.90 3.65 13.08", "H -0.43 3.38 13.08", "H -3.10 5.88 12.20", "H 1.78 5.88 12.20", "H 4.22 1.15 12.20", "H -0.66 1.15 12.19", "H -0.66 5.38 11.72", "H 1.79 1.65 11.72", "H 4.23 5.38 11.72", "H 6.67 1.65 11.72", "H 3.36 3.10 10.86", "H -1.53 3.10 10.86", "H 5.81 3.94 10.86", "H 0.92 3.94 10.86"], "others": ["Al 0.99 7.07 13.31", "Al -3.90 7.07 13.31", "Al -1.46 8.42 13.31", "Al 3.43 8.42 13.30", "Al 5.58 4.56 12.44", "Al 3.13 2.47 12.44", "Al 0.69 4.56 12.44", "Al 8.02 2.47 12.44", "Al 6.48 0.03 11.15", "Al 1.60 0.03 11.15", "Al 4.04 6.99 11.15", "Al -0.84 7.00 11.14", "Al 3.26 2.81 9.09", "Al -1.62 2.82 9.09", "Al 5.70 4.22 9.09", "Al 0.81 4.22 9.09", "Al 5.70 7.03 8.92", "Al 0.81 7.03 8.91", "Al 8.14 0.01 8.91", "Al 3.26 0.01 8.91", "Al -1.65 5.61 8.85", "Al 3.24 5.61 8.85", "Al 0.80 1.42 8.85", "Al 5.69 1.42 8.85"]}, "run_times": ["r²SCAN+rVV10 relaxation of the starting surface in our DFT code, with other functionals' single points (60 atoms): 284 s on 16 vCPUs (AMD EPYC).", "r²SCAN+rVV10 relaxations of a gas in our DFT code, with other functionals' single points, 4 runs (1 to 4 atoms): 29 to 1,029 s each on 8 vCPUs (AMD EPYC).", "relaxations with the treatment undone, on the learned potential PET-MAD-S (1.6): 20 s on 32 vCPUs (Intel Xeon 6975P-C).", "r²SCAN+rVV10 relaxations of the surfaces that products leave behind, in our DFT code, with other functionals' single points, 2 runs (59 to 80 atoms): 225 to 1,144 s each on 32 vCPUs (AMD EPYC 9755, Intel Xeon).", "basin hopping on the learned potentials PET-MAD-XS and PET-MAD-S (1.6), 2 runs (84 atoms): 1,921 to 2,310 s each on 16 vCPUs (AMD EPYC).", "random changes to structures, with no calculation: 7 s on 4 vCPUs (AMD EPYC).", "relaxations with a learned potential, and not DFT, 2 runs (84 atoms): 2 to 35 s each on one shared H100.", "r²SCAN+rVV10 relaxations of a coverage's candidates in our DFT code, with other functionals' single points (84 atoms): 2,219 s on 32 vCPUs (AMD EPYC 9755)."]}